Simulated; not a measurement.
{"formula": "Ti3InN", "space_group": "C2/m", "property": "relaxed structure and formation energy", "method": {"name": "r²SCAN", "program": "dft", "known_error": "On compounds other than oxides and halides in our tests, it missed measured formation enthalpies by 0.06 eV per atom and volumes by 1.6% on average. Its competing phases and elements may have used any of our builds. Put on one zero, their energies agreed within 0.13 meV per atom in nine of ten, but about one magnetic run in fifty ended in another state."}, "notes": ["A learned potential took the relaxation's first steps, and DFT finished it. No distortion of lower symmetry was looked for, except any that an order of spins or orbitals brings, so the crystal may be unstable against one.", "The hull is built from a list of measured and predicted phases of these elements, in the same method. Most of those were relaxed by a learned potential and then loosely by DFT, which in a few left the potential's cell as it was.", "In our tests the cohesive energies of 22 transition metals missed by 0.4 eV per atom on average, and a compound carries its elements' errors in proportion.", "The states at the Fermi level are averaged over about 0.1 eV.", "A label such as Ti1 counts that element's sites, in the structure's order.", "The formation energy is relative to ω-Ti (lower in r²SCAN than its usual form), tetragonal In and N₂ molecules."], "caution": "Some of these results are doubtful; see the notes after them.", "values": {"formation_energy_eV_per_atom": -0.946, "energy_above_hull_meV_per_atom": 58, "cohesive_energy_eV_per_atom": 5.19, "band_gap_eV": 0.0, "states_at_fermi_level_per_eV_per_atom": 0.6, "unenhanced_sommerfeld_coefficient_mJ_per_K2_per_mol_of_atoms": 1.43, "density_g_per_cm3": 6.03, "volume_Å3_per_atom": 15.01, "magnetic_order": "none", "dimensions_of_bonding": 3, "is_polar": false, "nearest_neighbours_Å": {"Ti–N": 2.06, "Ti–In": 2.87}, "neighbours": {"Ti1": "2 N at 2.07 Å (94° apart), 9 Ti at 2.83 to 3.10 Å and 3 In (2 at 2.87 and 1 at 3.17 Å)", "Ti2": "1 N at 2.06 Å, 7 Ti at 2.86 to 3.09 Å and 5 In (2 at 2.88, 1 at 3.00 and 2 at 3.03 Å)", "Ti3": "3 N (1 at 2.08 and 2 at 2.09 Å), 11 Ti at 2.78 to 3.36 Å and 1 In at 3.03 Å", "In": "9 Ti at 2.87 to 3.17 Å and 3 In (1 at 2.94 and 2 at 3.20 Å)", "N": "6 Ti at 2.06 to 2.09 Å [NTi₆ octahedron, angles 84 to 96°]"}, "lowest_mixture_of_other_formulas": [{"formula": "Ti6In2N", "space_group": "P-3m1", "share_of_atoms": 0.45, "formation_energy_eV_per_atom": -0.662, "structure_is_by_analogy": true}, {"formula": "Ti2InN", "space_group": "P6_3/mmc", "share_of_atoms": 0.4, "formation_energy_eV_per_atom": -1.21, "structure_is_from": "the Materials Project"}, {"formula": "Ti2N", "space_group": "P4_2/mnm", "share_of_atoms": 0.15, "formation_energy_eV_per_atom": -1.458, "structure_is_from": "the Materials Project"}], "energy_above_that_mixture_meV_per_atom": 55}, "measured": ["Measured on Ti3InN (cubic, Pm-3m): density 6.15 g/cm³ (X-ray density)."], "structure": {"cell": {"a": 9.877, "b": 4.147, "c": 8.098, "beta": 115.19}, "sites": [["Ti", "4i", 0.1107, 0, 0.1826], ["Ti", "4i", 0.1327, 0, 0.6836], ["Ti", "4i", 0.3536, 0, 0.0544], ["In", "4i", 0.386, 0, 0.5716], ["N", "4i", 0.1206, 0, 0.9318]], "relaxed_in": "r²SCAN", "before_relaxation": {"source": "a calculated one from the Alexandria database", "space_group": "C2/m", "cell": {"a": 9.927, "b": 4.185, "c": 8.117, "beta": 115.25}, "sites": [["Ti", "4i", 0.1101, 0, 0.1822], ["Ti", "4i", 0.1323, 0, 0.6834], ["Ti", "4i", 0.3535, 0, 0.0543], ["In", "4i", 0.3856, 0, 0.5718], ["N", "4i", 0.1211, 0, 0.9322]]}}, "notes_on_the_results": {"notes": ["Through its 2 N, Ti1 shares an edge with 1 Ti, and corners with 8 Ti (Ti–N–Ti 90 to 179°). Through its 1 N, Ti2 shares corners with 5 Ti (Ti–N–Ti 87 to 179°). Through its 3 N, Ti3 shares edges with 2 Ti, and corners with 11 Ti (Ti–N–Ti 87 to 178°). That count leaves out In.", "The crystal lies 58 meV per atom above another structure of this formula, one from OQMD in space group Cmcm. That structure has a formation energy of −1.004 eV per atom and 15.0 Å³ per atom, and is listed with 10 atoms in its primitive cell. On its own mesh of k-points, that structure's gap is zero in r²SCAN.", "Another structure of this formula, one from the Materials Project in space group Pm-3m, lies 25 meV per atom below the crystal.", "No lower state came from starting with parallel or opposed spins. The first, coarse run had moments, which died in the relaxation."]}, "run_times": {"relaxation_and_ground_state": ["The learned potential PET-MAD, first guess at the structure, which DFT may not use (10 atoms): 15 s on 4 vCPUs (AMD EPYC).", "r²SCAN single point, 4 runs (10 atoms): from 11 s (240 k-points, light settings) to 17 s (72 k-points, spin-polarised) on 4 vCPUs (AMD EPYC), summing to 57 s.", "r²SCAN single point, 9 runs: from 7 s (10 atoms, 576 k-points) to 33 s (20 atoms, 120 k-points, spin-polarised, light settings) on 16 vCPUs (AMD EPYC), summing to 2.5 min.", "r²SCAN relaxation, 2 runs (10 atoms, 240 k-points, spin-polarised, 6 steps): 24 to 27 s each on 16 vCPUs (AMD EPYC).", "r²SCAN single point with band energies (10 atoms, 288 k-points, bands at 432 k-points): 15 s on 16 vCPUs (AMD EPYC).", "Together these used 62 vCPU-minutes."]}}